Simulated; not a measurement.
{"formula": "CsK2Tl3F6", "space_group": "C2/m", "property": "spin–orbit splittings at the band edges", "method": {"name": "r²SCAN with spin–orbit coupling", "program": "dft", "known_error": "In our tests on 11 semiconductors with no atom heavier than tellurium, r²SCAN's split-off energies were typically 5% under the measured ones (in Carrier and Wei, arXiv:cond-mat/0403409), while its gaps are usually too narrow, and its spin splittings have had only one test against measurement (Sakano et al., arXiv:1205.3005)."}, "notes": ["The bands, and so the gap, were made self-consistent with spin–orbit coupling, with no atom moved.", "The crystal has an inversion, which with time reversal keeps every level twofold, so no band's spins are split.", "Coordinates of k are in the reciprocal axes of the conventional cell.", "The remaining notes are on the crystal's structure and ground state.", "Without spin–orbit coupling, the gap in r²SCAN of a halide of Tl or Pb is typically about 10% too narrow.", "With spin–orbit coupling a gap in r²SCAN is usually too narrow, so it needn't be nearer the real one than the gap without."], "values": {"r²SCAN_gap_without_the_coupling_eV": 3.62, "r²SCAN_gap_with_the_coupling_eV": 3.43, "valence_top_at": "zone-boundary point k = (0.5, 0.5, −0.5)", "conduction_bottom_at": "zone-boundary point k = (0.5, 0.5, −0.5)", "valence_spin_splitting_meV": 0, "valence_spin_splitting_coefficient_α_eV_Å": 0, "conduction_spin_splitting_meV": 0, "conduction_spin_splitting_coefficient_α_eV_Å": 0}, "structure": {"cell": {"a": 17.454, "b": 3.888, "c": 7.932, "beta": 102.95}, "sites": [["Cs", "2a", 0, 0, 0], ["K", "4i", 0.3298, 0, 0.652], ["Tl", "2c", 0, 0, 0.5], ["Tl", "4i", 0.3284, 0, 0.174], ["F", "4i", 0.1752, 0, 0.5937], ["F", "4i", 0.1844, 0, 0.1253], ["F", "4i", 0.4807, 0, 0.7235]], "relaxed_in": "r²SCAN", "starting_structure": "a calculated one from the Alexandria database"}, "ground_state": {"method": "r²SCAN", "program": "dft", "energy_above_hull_meV_per_atom": 34, "magnetic_order": "none"}, "notes_on_the_results": {"notes": ["Without the coupling, neither edge is a threefold level that lies clear of the other bands, so no split-off energy is given."]}, "run_times": {"this_property": ["r²SCAN+SOC single point with band energies (12 atoms, 36 k-points, with a search for the band edges over many further k-points): 18 s on 16 vCPUs (Intel Xeon)."]}}